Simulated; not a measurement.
{"formula": "LiBaB9O15", "space_group": "R-3c", "property": "relaxed structure and ground state", "method": {"name": "BLYP", "program": "dft", "in_general": "The crystal is relaxed with density functional theory in a plane-wave PAW code, using BLYP, a GGA functional, with spin. DFT starts from a learned potential's guess (PET-MAD or PET-OMat) where that lies near the starting structure, and from the starting structure too where the guess goes far. A few collinear magnetic orders are tried wherever a moment survives, and the relaxation keeps the starting symmetry unless such an order lowers it. All this is at 0 K, for perfectly ordered crystals, without zero-point energy, spin–orbit coupling, a Hubbard U or long-range dispersion forces."}, "structure": {"cell": {"a": 11.264, "c": 17.299}, "sites": [["Li", "6a", 0, 0, 0.25], ["Ba", "6b", 0, 0, 0], ["B", "18e", 0.429, 0, 0.25], ["B", "36f", 0.0682, 0.2706, 0.1904], ["O", "18e", 0.1731, 0, 0.25], ["O", "36f", 0.0188, 0.2684, 0.9699], ["O", "36f", 0.1012, 0.5518, 0.7959]], "relaxed_in": "BLYP", "starting_structure": "a measured one from the Crystallography Open Database", "before_relaxation": {"space_group": "R-3c", "cell": {"a": 10.964, "c": 17.033}, "sites": [["Li", "6a", 0, 0, 0.25], ["Ba", "6b", 0, 0, 0], ["B", "18e", 0.4306, 0, 0.25], ["B", "36f", 0.0646, 0.268, 0.1887], ["O", "18e", 0.1716, 0, 0.25], ["O", "36f", 0.016, 0.2688, 0.9725], ["O", "36f", 0.1067, 0.5514, 0.7933]]}}, "values": {"volume_Å3_per_atom": 12.18, "density_g_per_cm3": 2.52, "formation_energy_eV_per_atom": -2.658, "band_gap_eV": 5.62, "least_direct_gap_eV": 5.62, "magnetic_order": "none"}, "measured": ["The calculation began from the structure of COD 4336051 (Wu et al., Inorganic Chemistry, 2013, doi:10.1021/ic4015465)."], "notes_on_the_results": {"notes": ["Relaxed LiBaB₉O₁₅: space group R-3c, 52 atoms in the primitive cell, 12.18 Å³ per atom, 2.52 g/cm³", "Neighbours: Li has 3 O at 1.95 Å [LiO₃ trigonal plane]. Ba has 12 O (6 at 2.97 and 6 at 3.18 Å). B1 has 4 O (2 at 1.48 and 2 at 1.49 Å). B2 has 3 O (2 at 1.36 and 1 at 1.42 Å). O1 has 2 B at 1.42 Å (120° apart) and 1 Li at 1.95 Å. O2 and O3 have 2 B at 1.36 to 1.49 Å (122 to 123° apart) and 1 Ba at 2.97 to 3.18 Å.", "Formation energy: −2.658 eV per atom, from bcc Li (space group Im-3m), bcc Ba (space group Im-3m), α-rhombohedral B (space group R-3m) and O₂ molecules.", "Magnetism: no moments survive from a start with parallel spins.", "Band gap (BLYP): 5.62 eV, direct, at Γ."]}, "run_times": {"this_calculation": ["The learned potential PET-MAD, first guess at the structure, which DFT may not use (52 atoms): 15 s on 4 vCPUs (AMD EPYC).", "BLYP single point, 2 runs (52 atoms): 8 s (80 k-points) and 9 s (3×3×3 k-mesh, spin-polarised) on 16 vCPUs (AMD EPYC).", "BLYP relaxation (52 atoms, 3×3×3 k-mesh, 6 steps): 25 s on 16 vCPUs (Intel Xeon).", "BLYP single point with band energies (52 atoms, 3×3×3 k-mesh, bands at 27 k-points): 15 s on 16 vCPUs (Intel Xeon).", "BLYP single point with band energies (52 atoms, 3×3×3 k-mesh, bands at 3 k-points): 13 s on 4 vCPUs (AMD EPYC).", "Together these used 17 vCPU-minutes."]}}